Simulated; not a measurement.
{"formula": "KTlNiF6", "space_group": "P-31c", "property": "magnetic ground state among collinear orders", "method": {"name": "r²SCAN+U (U = 2.4 eV on Ni)", "program": "dft", "known_error": "On oxides and halides with a U in our tests, it told rightly whether a magnet has a net moment or is an antiferromagnet in 158 of 184, missed measured ordered moments by 0.3 μB on average, and gave an order to 10 of 11 that really have none. Its competing phases and elements may have used any of our builds. Put on one zero, their energies agreed within 0.13 meV per atom in nine of ten, but about one magnetic run in fifty ended in another state."}, "notes": ["The moments are spins alone, and a site's is that within a sphere whose radius is about 0.4 of its atom's shortest bond.", "The values with spin–orbit coupling rest on a further run, with no atom moved and the spins started along c. All the others leave it out.", "In our tests on five chlorides and bromides, the gap in r²SCAN with a U was up to 1.5 eV too narrow. We have tested no fluoride, whose gap may be several eV too narrow."], "caution": "Some of these results are doubtful; see the notes after them.", "values": {"magnetic_order": "ferromagnetic", "kind_of_order_is_decided_in_this_method": false, "net_moment_μB_per_formula_unit": 2.0, "magnetisation_T": 0.15, "site_moments_μB": {"Ni": 1.75, "F": 0.03}, "with_spin_orbit": {"sizes_of_spin_moments_μB": {"Ni": 1.75}, "net_spin_moment_μB_per_formula_unit": 2.0}, "without_it_on_the_same_k_points": {"sizes_of_spin_moments_μB": {"Ni": 1.75}, "net_spin_moment_μB_per_formula_unit": 2.0}, "list_of_orders": [{"order": "spins opposed in 2/3 of the Ni–Ni pairs at 5.59 Å and 1/3 at 6.45 Å", "energy_meV_per_magnetic_atom": -0.1}, {"order": "spins opposed in 2/3 of the Ni–Ni pairs at 5.59 Å and half at 6.45 Å", "energy_meV_per_magnetic_atom": -0.1}, {"order": "spins opposed in 2/3 of the Ni–Ni pairs at 5.59 Å and 2/3 at 6.45 Å", "energy_meV_per_magnetic_atom": -0.1}, {"order": "spins opposed in none of the Ni–Ni pairs at 5.59 Å and half at 6.45 Å", "energy_meV_per_magnetic_atom": 0.0}, {"order": "parallel spins", "energy_meV_per_magnetic_atom": 0}]}, "structure": {"cell": {"a": 5.591, "c": 11.171}, "sites": [["K", "2b", 0, 0, 0], ["Tl", "2c", "1/3", "2/3", 0.25], ["Ni", "2d", "2/3", "1/3", 0.25], ["F", "12i", 0.0226, 0.3811, 0.6497]], "relaxed_in": "r²SCAN+U (U = 2.4 eV on Ni)", "starting_structure": "a calculated one from the Alexandria database"}, "ground_state": {"method": "r²SCAN+U", "program": "dft", "energy_above_hull_meV_per_atom": 38}, "notes_on_the_results": {"notes": ["By their coarse meshes of k-points, the list's energies can be several meV off.", "The lowest orders that were compared lie within 1 meV per magnetic atom of each other, so in this method the crystal would order only below about 10 K, if at all, unless other pairs of spins couple more strongly.", "The magnetic order is undecided, since the lowest states are too close to rank with confidence. One of them has opposed spins and no net moment, and the values are for another.", "This is the lowest state found from seven collinear starts. The list's distances and energies, per Ni, are from rougher runs with fewer k-points, on the structure relaxed from parallel spins. The differences below zero are too small for those runs to tell, and the lowest had no final run. The list leaves out further states, from 0.0 up."]}}